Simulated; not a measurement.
{"formula": "LiTlZnBr4", "space_group": "P2_1/m", "property": "orbital make-up of the electronic states", "method": {"name": "r²SCAN+rVV10, with Löwdin's projections of the states", "program": "our DFT code", "known_error": "In our tests on 61 crystals, our DFT code and VASP agreed within 0.05 eV on a centre and 1 point on a share nine times in ten, but another choice of orbitals often changes a share by 10 to 60% of itself, and typically moves a centre by 0.1 eV, or by 0.3 for an early metal's d and 0.7 for a metal's p."}, "notes": ["Our DFT code projects the states on free atoms' orbitals, made orthogonal by Löwdin's method, and our own script averages over energy, so counts and shares are approximate.", "A shell's centre is the mean energy of the middle 80% of its filled states, over all its element's atoms, and its marks are the means around their 10% and 90% points. Its count includes its share of the bonds, so a formally empty shell has one too.", "In our tests against measurement (in arXiv:1505.05245 and arXiv:2007.11150), r²SCAN put the d states of Zn and Cd 1.6 to 3.2 eV too high.", "Energies are from the valence-band top, and states are counted down to −17 eV. A shell may have gaps between its marks, so its centre is a mean and needn't be a level. Weight in a distant band can pull a mark far out, and the centre too.", "The shares of the highest filled and the lowest empty state are means over any states that are degenerate with them. Those within 0.3 eV can differ, since a flatter band nearby can outweigh that state.", "The rest of the states lies in shells that aren't named, such as most elements' outer s, or in no orbital, as between the atoms. Most metals' empty p shells aren't projected on, so their neighbours' counts and shares take in part of that weight.", "These states are calculated without spin–orbit coupling, which would split Br 4p and Tl 6p.", "The remaining notes are on the crystal's structure and ground state.", "Without spin–orbit coupling, the gap in r²SCAN+rVV10 of a halide of Tl or Pb is typically about 10% too narrow.", "With spin–orbit coupling a gap in r²SCAN+rVV10 is usually too narrow, so it needn't be nearer the real one than the gap without."], "values": {"filled_shells": {"Tl 6s": {"electrons_per_atom": 2.0, "centre_eV": -3.39, "lower_mark_eV": -4.6, "upper_mark_eV": -0.6}, "Tl 6p": {"electrons_per_atom": 0.8, "centre_eV": null, "lower_mark_eV": null, "upper_mark_eV": -1.0}, "Zn 3d": {"electrons_per_atom": 10.0, "centre_eV": -5.62, "lower_mark_eV": -5.7, "upper_mark_eV": -5.0}, "Br 4p": {"electrons_per_atom": 5.6, "centre_eV": -1.51, "lower_mark_eV": -3.5, "upper_mark_eV": -0.5}}, "shares_within_0.3_eV_of_the_valence_band_top_percent": {"Br 4p": 89, "Tl 6s": 8, "Zn 3d": 2, "the rest": 1}, "shares_within_0.3_eV_of_the_conduction_band_bottom_percent": {"Tl 6p": 59, "Br 4p": 12, "the rest": 29}, "shares_of_the_highest_filled_state_percent": {"Br 4p": 98, "Zn 3d": 2}, "shares_of_the_lowest_empty_state_percent": {"Tl 6p": 54, "Br 4p": 10, "Tl 6s": 1, "the rest": 35}}, "structure": {"cell": {"a": 6.4, "b": 7.384, "c": 8.751, "beta": 105.23}, "sites": [["Li", "2e", 0.2048, 0.25, 0.3532], ["Tl", "2e", 0.2875, 0.25, 0.932], ["Zn", "2e", 0.6982, 0.25, 0.3271], ["Br", "2e", 0.8697, 0.25, 0.1075], ["Br", "2e", 0.9912, 0.25, 0.5592], ["Br", "4f", 0.446, 0.0007, 0.2781]], "relaxed_in": "r²SCAN+rVV10", "starting_structure": "a calculated one from the Alexandria database"}, "ground_state": {"method": "r²SCAN+rVV10", "program": "our DFT code", "energy_above_hull_meV_per_atom": 34, "magnetic_order": "none"}, "notes_on_the_results": {"notes": ["Part of Tl 6p lies far down, among the s bands, which pull its lower mark down to −14.0 eV, and can pull its centre too, which comes out at −4.31 eV, so neither is given as a value."]}, "run_times": {"this_property": ["Our DFT code, r²SCAN+rVV10 single point with density of states (14 atoms, 48 k-points, 504-point k-mesh for the density of states): 44 s on 16 vCPUs (Intel Xeon)."]}}